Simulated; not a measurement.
{"film": "amorphous In–Ga–Zn oxide (In:Ga:Zn = 2:1:1)", "defect": "one H in an oxygen vacancy", "method": "Plane-wave PAW DFT in VASP 6.6.1, with the potentials In_d, Ga_d_GW, Zn, O and H, at 450 eV, in a periodic amorphous cell of about 72 metal atoms, made self-consistent at the one k-point (¼, ¼, ¼). Each run begins with a rough one in PBEsol, which in a charged cell gives a BRMIX warning, as it starts from neutral atoms. Every run is a single point at a structure that r²SCAN relaxed in our DFT code, in a cell that a learned potential had quenched. A defect's structure is a minimum from a search about one site. It needn't be the lowest there, nor its charge the stable one. The cell has one defect for about 100 O, and a uniform background cancels any charge. Its O are matched to the perfect film's by the least movement, which also names any vacant site, and a distance from the defect is from the nearest of that site and its H. r²SCAN and LAK are meta-GGAs, and HSE06 is a screened hybrid. A hyperfine coupling, as ESR or ENDOR sees it, is between the cell's one unpaired electron and a nucleus, with the atoms at rest, scalar relativity and no spin–orbit coupling. It has an isotropic (Fermi contact) part and a dipolar one, and its principal values include both. The core's polarisation is included for O, and left out for the metals. The nuclear g-factors are 5.586 for ¹H, −0.758 for ¹⁷O, 1.231 for ¹¹⁵In, 1.344 for ⁶⁹Ga and 0.350 for ⁶⁷Zn, from PySCF's table. An atom's spin is that within its own sphere, so the atoms' spins add up to less than one, and H's small sphere holds only about 37% of a neutral H atom's. The spread is the share of the atoms over which the spin lies, by the participation ratio of their spins' sizes. The pattern's standard deviation is that in field of all the ESR lines together, resolved splittings included, from the couplings of all the cell's In, Ga and H, taken as those isotopes, over all directions, at a g of 2 and in a much greater field. It isn't one line's width, and where one nucleus gives most of it, ESR may see separate lines. In, Ga and Zn count as bonded to O within 2.65, 2.35 and 2.5 Å, and to H within 2.45, 2.2 and 2.25, and H to O within 1.3.", "film's_making": "The film is modelled by 8 cubic, periodic and stoichiometric cells of 171 atoms, with no surface and no hydrogen of their own. A learned potential cooled each from a melt, at 10 K/ps from 1,900 to 700 K, at no pressure. r²SCAN relaxed the cells to zero pressure, though a cube keeps a shear stress of about 1 GPa, and aged them: it put a vacancy (neutral, and +2) or a proton at each O, or a hydride beside each metal atom, relaxed, undid that and relaxed again, and kept any form that was over 0.04 eV lower with no O–O or metal–metal bond. A wider search can still find lower ones. A sputtered or ALD film isn't made so, and its structure may differ.", "known_errors": "Such a form is almost never the stable one, and many sites have none. Of about 2,100, 99% lay over the mean of the two neighbouring charges in HSE06, and a neutral H atom by 1.7 to 3.2 eV. In eight small radicals in r²SCAN, each element's largest principal values were on average within 3% of those of PySCF with all electrons. In another, whose spin lies in a p orbital of O, r²SCAN's isotropic part there was 50% too large, and HSE06's 4%. At a Zn with spin in its d shell, the core's term that is left out can exceed the isotropic coupling. In six defects' cells in r²SCAN, four k-points moved the largest isotropic coupling by at most 3%, though in three the gap closed, so a larger cell, which wasn't tried, might not hold the electron so. LAK's and HSE06's values are at r²SCAN's structure, and would differ at their own. No second code has repeated a film.", "lab_check": "Against the largest principal values at ten nuclei, of interstitial Zn in ZnSe, H in CaF₂, muonium in MgO and the radicals ZnH, GaO and InO, HSE06's median miss was 5%, with eight within 30%, which passes our bars of 15% and three quarters. r²SCAN's was 5%, and LAK's 6%. But the only Ga and In among them, in GaO and InO, were 46 and 68% too small in HSE06, 30 and 44% in r²SCAN, and 10 and 12% in LAK. We found no measured coupling of a vacancy, or in a film.", "series": "Hyperfine couplings: single H atoms in oxygen vacancies in amorphous In–Ga–Zn oxide (In:Ga:Zn = 2:1:1)", "cell": {"name": "cell 1, site 106", "atoms_with_no_defect": "In36 Ga18 Zn18 O99", "side_Å": 13.07, "film's_density_g/cm³": 6.1}, "charge": "0", "hydrogen_is": "H on metal", "metals_about_the_vacant_site_in_the_perfect_film": "In4", "atoms_within_4_Å_of_the_defect_or_described_below,_by_their_numbers_in_this_cell,_xyz_in_Å": "the vacant site: 0.18 0.26 2.28; H 170: 0.00 0.00 0.00; In 7: 1.77 -0.09 0.05; In 29: 0.55 2.14 2.32; In 30: -1.18 1.62 -0.68; In 5: -2.03 -0.49 2.49; In 23: 1.32 -1.54 3.72; Zn 56: -2.06 -1.38 -0.77; O 111: -1.49 -1.89 1.00; O 93: 2.20 -1.32 1.64; O 104: -1.84 0.16 -1.98; O 102: -2.33 0.96 0.98; O 151: -0.91 -1.67 3.91; O 157: 2.19 1.87 0.62; O 73: 0.50 2.07 -2.10; O 77: 2.38 -0.18 -1.88; O 83: -0.29 2.99 0.61; O 97: -0.61 2.92 3.91; Ga 52: 1.26 0.61 -3.16; O 129: 1.54 -3.05 -1.09; O 130: 2.26 3.18 2.97; O 115: 0.78 -0.68 5.76; O 168: -1.35 -2.64 -2.16; Zn 65: -1.15 -0.94 5.76; O 161: 1.16 -3.51 2.92; O 86: 3.38 -1.39 3.92; In 35: -1.13 -1.14 -3.62; In 11: 1.80 3.41 -0.93; Ga 41: 4.03 -0.74 2.16; O 110: -3.63 0.65 3.34", "about_this_form": ["A wider search in r²SCAN has since found a lower form at this site and charge."], "electrons": "one more than O²⁻, OH⁻, H⁻ and H₂ need", "spin's_spread": {"r²SCAN": 0.041, "LAK": 0.039, "HSE06": 0.034}, "atom_with_the_most_spin_in_its_sphere": {"r²SCAN": "In 29", "LAK": "In 29", "HSE06": "In 29"}, "nuclei,_which_are_any_H_and_the_atoms_with_the_most_spin_or_contact_density": [{"nucleus": "¹H of atom 170", "neighbours_(and_how_many_O_each_metal_has)": "In at 1.78 Å (3 O), In at 2.12 Å (5 O); nearest O at 2.61 and 2.70 Å", "spin_in_s,_p_and_d": {"r²SCAN": "0.011 0.000 0.000", "LAK": "0.010 0.000 0.000", "HSE06": "0.009 0.000 0.000"}, "isotropic_coupling_MHz": {"r²SCAN": 42.3, "LAK": 40.4, "HSE06": 36.4}, "principal_values_MHz": {"r²SCAN": [40.6, 40.9, 45.4], "LAK": [38.7, 39.0, 43.4], "HSE06": [34.4, 34.7, 40.0]}}, {"nucleus": "¹¹⁵In of atom 29", "neighbours": "O at 2.08, 2.10, 2.12 and 2.38 Å; nearest metal Ga at 3.13 Å", "from_the_defect_Å": 1.92, "in_the_perfect_film": "O at 2.06, 2.07, 2.10, 2.10 and 2.31 Å; nearest metal Ga at 3.11 Å", "moved_from_there_Å": 0.18, "spin_in_s,_p_and_d": {"r²SCAN": "0.107 0.085 0.004", "LAK": "0.113 0.093 0.001", "HSE06": "0.122 0.084 0.006"}, "isotropic_coupling_MHz": {"r²SCAN": 3258, "LAK": 3285, "HSE06": 3417}, "principal_values_MHz": {"r²SCAN": [3170, 3173, 3431], "LAK": [3190, 3194, 3470], "HSE06": [3324, 3327, 3599]}}, {"nucleus": "¹⁷O of atom 97", "neighbours_(and_how_many_O_each_metal_has)": "Ga at 1.84 Å (4 O), In at 2.12 Å (4 O), In at 2.18 Å (5 O)", "from_the_defect_Å": 3.22, "in_the_perfect_film": "Ga at 1.84 Å (4 O), In at 2.10 Å (5 O), In at 2.17 Å (5 O)", "moved_from_there_Å": 0.25, "spin_in_s,_p_and_d": {"r²SCAN": "0.007 0.049 0.000", "LAK": "0.007 0.055 0.000", "HSE06": "0.007 0.048 0.000"}, "isotropic_coupling_MHz": {"r²SCAN": -60.0, "LAK": -61.8, "HSE06": -61.8}, "principal_values_MHz": {"r²SCAN": [-50.3, -50.5, -79.2], "LAK": [-52.0, -52.1, -81.2], "HSE06": [-52.1, -52.4, -80.9]}}, {"nucleus": "¹⁷O of atom 151", "neighbours_(and_how_many_O_each_metal_has)": "Zn at 2.01 Å (4 O), In at 2.16 Å (5 O), In at 2.23 Å (5 O), In at 2.31 Å (6 O)", "from_the_defect_Å": 2.75, "in_the_perfect_film": "Zn at 1.96 Å (4 O), In at 2.23 Å (6 O), In at 2.24 Å (6 O), In at 2.25 Å (6 O)", "moved_from_there_Å": 0.17, "spin_in_s,_p_and_d": {"r²SCAN": "0.004 0.027 0.000", "LAK": "0.004 0.032 0.000", "HSE06": "0.004 0.025 0.000"}, "isotropic_coupling_MHz": {"r²SCAN": -37.9, "LAK": -36.9, "HSE06": -38.9}, "principal_values_MHz": {"r²SCAN": [-31.9, -32.6, -49.1], "LAK": [-31.0, -31.2, -48.6], "HSE06": [-32.8, -33.8, -50.0]}}, {"nucleus": "¹¹⁵In of atom 5", "neighbours": "O at 2.11, 2.12, 2.14, 2.16 and 2.36 Å; nearest metal Ga at 2.98 Å", "from_the_defect_Å": 2.35, "in_the_perfect_film": "O at 2.11, 2.14, 2.17, 2.18, 2.25 and 2.53 Å; nearest metal Ga at 3.03 Å", "moved_from_there_Å": 0.18, "spin_in_s,_p_and_d": {"r²SCAN": "0.007 0.009 0.004", "LAK": "0.005 0.008 0.005", "HSE06": "0.008 0.009 0.004"}, "isotropic_coupling_MHz": {"r²SCAN": 220, "LAK": 147, "HSE06": 226}, "principal_values_MHz": {"r²SCAN": [207, 209, 245], "LAK": [133, 135, 172], "HSE06": [212, 214, 253]}}, {"nucleus": "¹¹⁵In of atom 23", "neighbours": "O at 2.08, 2.14, 2.23, 2.26 and 2.27 Å; nearest metal In at 3.06 Å", "from_the_defect_Å": 2.57, "in_the_perfect_film": "O at 2.07, 2.15, 2.19, 2.23, 2.35 and 2.51 Å; nearest metal In at 3.12 Å", "moved_from_there_Å": 0.38, "spin_in_s,_p_and_d": {"r²SCAN": "0.008 0.006 0.003", "LAK": "0.006 0.005 0.003", "HSE06": "0.008 0.006 0.003"}, "isotropic_coupling_MHz": {"r²SCAN": 241, "LAK": 170, "HSE06": 231}, "principal_values_MHz": {"r²SCAN": [232, 233, 260], "LAK": [160, 161, 189], "HSE06": [221, 222, 251]}}, {"nucleus": "¹¹⁵In of atom 11", "neighbours": "O at 2.11, 2.18, 2.20, 2.21, 2.25 and 2.64 Å; nearest metal Zn at 3.24 Å", "from_the_defect_Å": 3.97, "in_the_perfect_film": "O at 2.10, 2.13, 2.15, 2.21 and 2.23 Å; nearest metal Ga at 3.27 Å", "moved_from_there_Å": 0.12, "spin_in_s,_p_and_d": {"r²SCAN": "0.002 0.001 0.000", "LAK": "0.002 0.000 0.000", "HSE06": "0.002 0.001 0.000"}, "isotropic_coupling_MHz": {"r²SCAN": 68.3, "LAK": 52.8, "HSE06": 58.3}, "principal_values_MHz": {"r²SCAN": [67.2, 67.4, 70.2], "LAK": [51.7, 52.0, 54.8], "HSE06": [57.2, 57.4, 60.3]}}], "ESR_pattern's_standard_deviation_mT": {"whole": {"r²SCAN": 336.5, "LAK": 338.3, "HSE06": 352.6}, "without_the_nucleus_that_adds_most": {"r²SCAN": 36.0, "LAK": 25.4, "HSE06": 35.2}}, "run_times": ["r²SCAN single point with spin, and hyperfine couplings, in VASP (171 atoms): 1,821 s on 16 vCPUs (AMD EPYC).", "LAK single point with spin, and hyperfine couplings, in VASP (171 atoms): 2,369 s on 16 vCPUs (AMD EPYC).", "HSE06 single point with spin, and hyperfine couplings, in VASP (171 atoms): 3,337 s on 32 vCPUs (Intel Xeon)."]}